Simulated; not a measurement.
{"formula": "YInO3", "space_group": "P6_3cm", "property": "point defect", "of": {"defect": "Y vacancy", "site": ["Y", "4b", "1/3", "2/3", 0.0356]}, "method": {"name": "HSE06 supercell at one k-point, with the atoms relaxed from where r²SCAN left them after a search in PBEsol, and corrected for its size, with r²SCAN's changes of energy in a larger supercell of 210 atoms", "program": "VASP 6.6.1, with our DFT code for the band gap and the permittivities, and pydefect 0.10.1 for the correction", "known_error": "This sort of defect wasn't checked systematically, but donors' levels deeper than 0.1 eV were 0.3 eV from measured ones on average, and anion vacancies' 0.5 eV; it binds localised holes less deeply than our study in r²SCAN, by up to 2 eV in the widest gaps; those tests had no larger supercell and no relaxation in the hybrid."}, "notes": ["At a charge of −1 or above, the vacancy's holes can bond the anions around it in many ways. So further starting structures brought those anions together, or moved one towards the empty site. The most promising new structures, if any, were also relaxed in r²SCAN, and count where it finds them clearly lower. A still lower one isn't ruled out.", "Each charge's spin was chosen at a k-point that splits degenerate levels, and in PBEsol unless another came close there, so a higher one may be the true one. Only the nearest neighbours are listed, so longer bonds may be left out. An element's sites are numbered in the order in which the structure lists them.", "The remaining notes are on the crystal's structure and ground state.", "The gap in r²SCAN is typically 20 to 30% too narrow, by our tests."], "caution": "Some of these results are doubtful; see the notes after them.", "structure": {"cell": {"a": 6.288, "c": 12.27}, "sites": [["Y", "2a", 0, 0, 0], ["Y", "4b", "1/3", "2/3", 0.0356], ["In", "6c", 0.3334, 0, 0.2702], ["O", "2a", 0, 0, 0.3022], ["O", "4b", "1/3", "2/3", 0.2422], ["O", "6c", 0.3059, 0, 0.0991], ["O", "6c", 0.3622, 0, 0.4397]], "relaxed_in": "r²SCAN", "starting_structure": "a measured one from the Crystallography Open Database"}, "values": {"host_band_gap_eV": 3.59, "stable_charges": [3, 1, 0, -2, -3], "further_charges_may_be_stable": true, "transition_levels": [{"charges": "+3/+1", "above_valence_band_eV": 0.79, "below_conduction_band_eV": 2.8}, {"charges": "+1/0", "above_valence_band_eV": 1.33, "below_conduction_band_eV": 2.26}, {"charges": "0/-2", "above_valence_band_eV": 1.47, "below_conduction_band_eV": 2.12}, {"charges": "-2/-3", "above_valence_band_eV": 1.48, "below_conduction_band_eV": 2.11}]}, "ground_state": {"method": "r²SCAN", "program": "our DFT code", "energy_above_hull_meV_per_atom": 4, "magnetic_order": "none"}, "notes_on_the_results": {"notes": ["Charges from +3 to −3 were calculated, in a supercell of 90 atoms whose images lie 10.9 Å apart. There, at one mean-value k-point, away from Γ, VASP relaxed 107 defect structures with PBEsol, and then, with r²SCAN, the best at each charge that the defect held. A relaxation stops, often at its first step in the second functional, once it is predicted to gain under 4 meV more in the first or 8 meV in the second, and that gain is counted. One that runs out of steps may have up to 50 meV left. The size correction (after Kumagai and Oba) uses a static permittivity of 12.5 to 12.7 by axis. Each of two sites of Y had its own search through the charges. The numbers here are for the site Y2, on which the defect costs least in r²SCAN, to within 0.1 eV, in mid-gap.", "VASP then relaxed the perfect cell and eight of the defect's structures in HSE06, on the same lattice. The perfect cell's atoms moved by up to 0.01 Å, which gained 0.01 eV, and the defect's structures were given the same moves beforehand. The valence-band top is the perfect cell's highest level, moved by r²SCAN's step from its k-point to the true top. The gap of 3.59 eV is HSE06's by our DFT code on r²SCAN's structure, plus the 0.02 eV by which relaxing widened it at the cell's k-point.", "With r²SCAN, VASP also relaxed the states that are stable or nearly so in a larger supercell, of 210 atoms whose images lie 13.8 Å apart, and corrected them likewise. That changed their energies by +0.08 eV at +3, +0.31 eV at +2, +0.26 eV at +1, +0.09 eV at 0, +0.02 eV at −2 and −0.03 eV at −3. HSE06 wasn't run in that cell, and its energies at those charges are given the same changes. A still larger cell might move a level by up to as much again, either way.", "As the Fermi level rises through the gap, the defect's charge seems to go from +3 to +1, then 0, then −2, then −3. (+3/+1) lies 0.79 eV above the valence-band top and 2.80 eV below the conduction-band bottom. It takes more than one electron at once (negative U), and there the charge +2 lies 0.10 eV higher. (+1/0) lies 1.33 eV above the valence-band top and 2.26 eV below the conduction-band bottom. (0/−2) lies 1.47 eV above the valence-band top and 2.12 eV below the conduction-band bottom. It takes more than one electron at once (negative U), and there the charge −1 lies 0.16 eV higher. (−2/−3) lies 1.48 eV above the valence-band top and 2.11 eV below the conduction-band bottom.", "Counting from the valence-band top, the study from r²SCAN's energies, in HSE06's gap of 3.57 eV on r²SCAN's structure, has (+3/+2) at 0.58 eV; (+2/+1) at 0.72 eV; (+1/−2) unsettled at 1.22 eV; (−2/−3) at 1.80 eV. That study's energy at a charge of −2 isn't plain r²SCAN's, whose self-interaction tends to spread a carrier. The trapped hole's energy is taken from its orbital, as calculated in the same structure without that carrier. Not all of that study's levels are settled.", "At a charge of −3, its 7 nearest O (at first 2.32 to 2.54 Å away) move by 0.3 to 0.5 Å outwards. At a charge of −2, with one unpaired electron and 83% of the atoms' spin on one O, its 7 nearest O (at first 2.32 to 2.54 Å away) move by 0.2 to 0.5 Å outwards. At a charge of 0, with one unpaired electron and 71% of the atoms' spin on one O, one O atom nearby moves 2.1 Å, into the empty site, and then has 1 O at 1.35 Å. At a charge of +1, with two unpaired electrons and 94% of the atoms' spin on two O, one O atom nearby moves 2.2 Å, into the empty site, and then has 1 O at 1.21 Å. At a charge of +3, one O atom nearby moves 2.6 Å, and then has 1 O at 1.41 Å, while 2 other O atoms move 1.4 to 1.9 Å, and 4 atoms have between them formed 3 O–O bonds of 1.41 Å.", "The defect's own relaxation in HSE06 gained 0.15 eV at +3, 0.20 eV at +2, 0.13 eV at +1, 0.10 eV at 0, 0.59 eV at −1, 0.04 eV at −2 and 0.03 eV at −3. With self-interaction taken out, the study in r²SCAN traps a hole 1.80 eV from the valence-band top, at a charge of −2. Methods can differ by half an eV or more on such a carrier, even on one structure.", "The following capture's numbers are only for information, and aren't settled, since one of its two states isn't counted as stable. At a charge of 0 the defect can capture an electron from the conduction-band bottom, which frees 1.96 eV. Its luminescence isn't settled, since with the atoms held the charge of −1 didn't stay on the defect, so these numbers are only for information. The atoms then rearrange, by 13.1 amu^½ Å in mass-weighted distance, and give 2.36 eV to phonons, which is more than that, so it gives off no light. Of that relaxation, 0.20 eV is the correction for the cell's size, mostly for the ions' polarisation beyond it. The motion and its forces are only those within the cell. An atom moves by 1.5 Å or more, so that distance is too long if a like site lies nearer. By the forces that set off that motion, the phonons' mean energy is 13 meV, and so the Huang–Rhys factor is 185. The two states' parabolas cross 0.02 eV up, which is the classical barrier to capture without light. Any error in HSE06's gap passes into these energies. This capture is at the level (0/−1), 1.62 eV above the valence-band top and 1.96 eV below the conduction-band bottom. That isn't among the levels above, since the state at a charge of −1 misses being stable by 0.16 eV where it comes nearest. In that state, with two unpaired electrons and 83% of the atoms' spin on two O, its 7 nearest O (at first 2.32 to 2.54 Å away) move about 0.25 Å outwards.", "The levels on the other site are only for information, and are from r²SCAN's energies in the first supercell, counted from HSE06's valence-band top. On Y1 it costs 0.15 eV more in mid-gap, and has (+3/+2) at 0.23 eV; (+2/+1) at 0.97 eV; (+1/−2) at 1.57 eV; (−2/−3) at 1.92 eV.", "The study in r²SCAN has these doubts, which the hybrid hasn't tested. With the Fermi level at the valence-band top, In on Y's site and a distant vacancy of In together cost 1.7 eV less, so there this vacancy may turn into such a pair. A separate search, for the crystal's neutral vacancies, which our DFT code relaxed from a learned potential's guesses, found this defect lower without the larger supercell, with a formation energy at the valence-band top of 6.30 eV at a charge of 0, though perhaps on another site. So a stable charge or a level may be missing or wrong here.", "HSE06 often makes so wide a gap too narrow, by a few tenths of an eV or, in the widest, by over 2 eV, so levels may lie further from one edge or both than is given, and one just inside the true gap may be missed.", "The remaining notes are on the crystal's structure and ground state.", "Learned potentials relaxed some other structures of this formula and put them higher, and DFT didn't calculate them, so one may still be lower."]}, "run_times": {"this_property": ["Our DFT code, r²SCAN single point (30 atoms, 32 k-points): 22 s on 4 vCPUs (Intel Xeon 6975P-C).", "Our DFT code, HSE06 single point with band energies (30 atoms, 32 k-points, bands at 3 k-points): 97 s on 16 vCPUs (AMD EPYC).", "Our DFT code, r²SCAN single point with band energies (30 atoms, 75 k-points, bands at 4 k-points): 42 s on 4 vCPUs (Intel Xeon Platinum 8488C).", "Our DFT code, r²SCAN DFPT Γ-point phonons, permittivity and Born charges with their ground state (30 atoms, 75 k-points, further k-points of its own for the field's response): 14 min on 4 vCPUs (Intel Xeon Platinum 8375C).", "pydefect, finite-size charge corrections, 149 runs: 1 to 5 s each on 4 vCPUs, summing to 7.0 min.", "Its runs, timed or not, include those on the perfect crystal, and the semilocal search for the defect's structures."]}}